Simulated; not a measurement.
{"formula": "Sb2Se3", "space_group": "P2_1/m", "property": "Seebeck coefficient against doping and temperature", "of": {"carriers": "holes"}, "method": {"name": "Boltzmann equation at a constant relaxation time, on r²SCAN's bands with spin–orbit coupling and without rVV10", "program": "The DFT code and BoltzTraP2 26.3.1", "known_error": "In our tests on 18 doped crystals with gaps under 1 eV in r²SCAN, it missed 76 measured coefficients by 24 μV/K in the median, and nine in ten by under 100."}, "notes": ["BoltzTraP2 interpolated the bands from 324 k-points that symmetry leaves distinct, and misses further points near the edges by about 6 meV.", "Each mass is that of one parabolic band with as many holes and the same conductivity or Seebeck coefficient. Those are of the holes alone, and count the undoped crystal's own among them.", "The values without an axis are for grains of all orientations side by side. In so low a symmetry the axes are the conductivity's principal ones, which are found anew at each doping and temperature.", "While one sign of carrier conducts, the coefficient depends on how the relaxation time changes with energy, and not on its length. The second set of values has scattering in proportion to the density of states, which in doped crystals missed measurements by more, nearly always falling short, and sometimes had the wrong sign.", "Doping only moves the Fermi level in the static crystal's bands, which is crude at 10²¹ per cm³. Phonon drag and polarons are left out, and whether the crystal can be so doped or so heated isn't calculated."], "caution": "Some of these results are doubtful; see the notes after them.", "values": {"net_doping_per_cm3": [1e+18, 1e+19, 1e+20, 1e+21], "seebeck_coefficient_microvolt_per_K": {"300 K": [352, 165, 39, 53], "600 K": [179, 234, 87, 79], "900 K": [45, 169, 149, 102]}, "seebeck_coefficient_with_scattering_by_density_of_states_microvolt_per_K": {"300 K": [298, 127, 4, -93], "600 K": [87, 180, 26, -89], "900 K": [34, 113, 64, -65]}, "seebeck_coefficient_by_axis_microvolt_per_K": {"best conducting": {"300 K": [355, 168, 38, 52], "600 K": [166, 235, 85, 79], "900 K": [36, 163, 146, 105]}, "second": {"300 K": [348, 161, 35, 48], "600 K": [250, 231, 81, 72], "900 K": [132, 210, 142, 95]}, "third": {"300 K": [371, 195, 67, 71], "600 K": [-112, 258, 141, 95], "900 K": [-183, 2, 207, 116]}}, "conductivity_over_relaxation_time_1e18_per_ohm_m_s": {"300 K": [0.17, 1.6, 10, 26], "600 K": [0.32, 1.3, 8.9, 26], "900 K": [1.1, 1.4, 6.7, 25]}, "conductivity_over_relaxation_time_by_axis_1e18_per_ohm_m_s": {"best conducting": {"300 K": [0.25, 2.3, 16, 35], "600 K": [0.48, 2.0, 14, 36], "900 K": [1.7, 2.1, 10, 36]}, "second": {"300 K": [0.24, 2.3, 14, 31], "600 K": [0.39, 1.8, 12, 31], "900 K": [1.2, 1.8, 8.7, 30]}, "third": {"300 K": [0.015, 0.15, 1.9, 12], "600 K": [0.074, 0.17, 1.7, 10], "900 K": [0.39, 0.35, 1.4, 9.1]}}, "undoped_seebeck_coefficient_microvolt_per_K": {"300 K": 95, "600 K": 62, "900 K": 25}, "undoped_seebeck_coefficient_with_scattering_by_density_of_states_microvolt_per_K": {"300 K": -104, "600 K": -14, "900 K": 22}, "undoped_seebeck_coefficient_by_axis_microvolt_per_K": {"best conducting": {"300 K": 65, "600 K": 44, "900 K": 16}, "second": {"300 K": 233, "600 K": 165, "900 K": 115}, "third": {"300 K": -341, "600 K": -226, "900 K": -200}}, "undoped_conductivity_over_relaxation_time_1e18_per_ohm_m_s": {"300 K": 0.01, "600 K": 0.28, "900 K": 1.1}, "undoped_conductivity_over_relaxation_time_by_axis_1e18_per_ohm_m_s": {"best conducting": {"300 K": 0.015, "600 K": 0.43, "900 K": 1.7}, "second": {"300 K": 0.012, "600 K": 0.31, "900 K": 1.2}, "third": {"300 K": 0.0027, "600 K": 0.087, "900 K": 0.4}}, "undoped_carriers_of_each_sign_per_cm3": {"300 K": 3.3e+16, "600 K": 1.2e+18, "900 K": 6.6e+18}, "fermi_level_below_the_valence_band_top_eV": {"300 K": [-0.04, 0.03, 0.2, 0.43], "600 K": [-0.11, -0.02, 0.17, 0.41], "900 K": [-0.13, -0.08, 0.11, 0.37]}, "conductivity_mass_in_electron_masses": {"300 K": [0.17, 0.18, 0.27, 1.1], "600 K": [0.21, 0.22, 0.31, 1.1], "900 K": [0.31, 0.32, 0.42, 1.1]}, "seebeck_mass_in_electron_masses": {"300 K": [0.33, 0.33, 0.28, 1.8], "600 K": [0.32, 0.32, 0.33, 1.4], "900 K": [0.38, 0.38, 0.44, 1.2]}, "highest_power_factor_over_relaxation_time_1e10_W_per_m_K2_s": {"300 K": 7.4, "600 K": 16, "900 K": 26}, "doping_at_that_power_factor_per_cm3": {"300 K": 1e+21, "600 K": 1e+21, "900 K": 1e+21}, "seebeck_coefficient_at_that_power_factor_microvolt_per_K": {"300 K": 53, "600 K": 79, "900 K": 102}, "with_a_coefficient_of_at_least_100_microvolt_per_K": {"highest_power_factor_over_relaxation_time_1e10_W_per_m_K2_s": {"300 K": 4.3, "600 K": 8.8}, "doping_at_that_power_factor_per_cm3": {"300 K": 1e+19, "600 K": 3e+19}, "seebeck_coefficient_at_that_power_factor_microvolt_per_K": {"300 K": 160, "600 K": 162}}, "gap_of_these_bands_eV": 0.24}, "structure": {"cell": {"a": 6.317, "b": 3.997, "c": 11.278, "beta": 97.17}, "sites": [["Sb", "2e", 0.18, 0.25, 0.1252], ["Sb", "2e", 0.2367, 0.25, 0.4706], ["Se", "2e", 0.5888, 0.25, 0.3703], ["Se", "2e", 0.7721, 0.25, 0.0504], ["Se", "2e", 0.9334, 0.25, 0.7043]], "relaxed_in": "r²SCAN+rVV10", "starting_structure": "a calculated one from the Open Quantum Materials Database"}, "ground_state": {"method": "r²SCAN+rVV10", "program": "dft", "energy_above_hull_meV_per_atom": 43, "magnetic_order": "none"}, "notes_on_the_results": {"notes": ["The undoped crystal's own electrons and holes change the coefficient by 10 μV/K or more up to 10¹⁸ per cm³ at 600 K and up to 10¹⁹ at 900 K, and the second set's often at heavier doping and lower temperature too. Those values hang on the gap, and on giving electrons and holes the same relaxation time. r²SCAN usually makes a gap too narrow. HSE06 gives these bands a gap of 0.42 eV.", "The bands have a gap of 0.24 eV, against a gap of 0.33 eV without spin–orbit coupling.", "Within 0.3 eV of their top, the valence bands have maxima at Γ (one valley).", "The undoped values hang on the gap, and the coefficient above all on the assumption that electrons and holes have the same relaxation time. At 300 and 600 K the two sets disagree even in its sign, so the bands alone don't settle it. At 300 K they hold only for a perfect crystal, since a real one's defects can outnumber so few carriers.", "The highest power factor is sought among the dopings of 10¹⁷ to 10²¹ per cm³ that give the coefficient the carriers' own sign, and leave the Fermi level within 0.5 eV of the gap. At 300, 600 and 900 K it is still rising at one of those limits. At 300 and 600 K its coefficient is under 100 μV/K in size, so the carriers' own conduction of heat would leave a poor thermoelectric.", "The remaining notes are on the crystal's structure and ground state.", "The crystal's relaxation moved far from the starting structure.", "The crystal lies 43 meV per atom above another structure of this formula, a measured one (COD 1537807) in space group Pnma, whose strongest bonds, judged by their lengths, form chains.", "In r²SCAN+rVV10, a gap as narrow as this crystal's is often half the real one, or less."]}, "run_times": {"this_property": ["r²SCAN single point, 2 runs (10 atoms): 7 s (36 k-points) and 13 s (144 k-points) on 4 vCPUs (AMD EPYC).", "r²SCAN single point with band energies (10 atoms, 80 k-points, bands at 150 k-points): 14 s on 16 vCPUs (AMD EPYC).", "r²SCAN single point with band energies (10 atoms, 80 k-points, bands at 21 k-points): 13 s on 4 vCPUs (AMD EPYC).", "r²SCAN+SOC single point with band energies, 4 runs (10 atoms, 72 k-points): from 24 s (bands at 45 k-points) to 61 s (bands at 176 k-points) on 16 vCPUs (AMD EPYC), summing to 2.5 min.", "BoltzTraP2, band interpolation and Boltzmann transport (10 atoms, 7 bands, 324 irreducible k-points): 14 s on 4 vCPUs (Intel Xeon).", "BoltzTraP2, band interpolation and search for valleys (10 atoms, 7 bands, 324 irreducible k-points): 10 s on 4 vCPUs (Intel Xeon).", "Together these used 48 vCPU-minutes."]}}